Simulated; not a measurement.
{"material": "amorphous Al₀.₇Nb₀.₃O₁.₈ on Ga₂AsSb", "family": "amorphous insulators on silicon, germanium and other cubic channels", "design": {"channel": "Ga2AsSb", "host": "Al", "guest": "Nb", "share": 0.3, "nitrogen": 0}, "what": "band alignment of amorphous Al₀.₇Nb₀.₃O₁.₈ and Ga₂AsSb(001), as the mean of 10 stacks", "method": "A stack is periodic, with two abrupt interfaces on Ga₂AsSb(001), and has no native oxide, interlayer or hydrogen. No fixed charge is added. Both of the channel's faces end in Ga. The insulator has just enough extra anions to take the electrons of the faces' cut bonds. The channel is an unstrained, ordered cell of eight atoms, and not a random alloy. The insulator was melted and quenched between the faces by the learned potential PET-MAD, with every mass set to 25 u, under restraints that keep the channel whole, its back bonds free of anions, the anions apart and the film unpolarised. Then r²SCAN relaxed it for up to about eight steps at one k-point, with the channel's inner planes held, and lined up the two sides by the potentials at their atoms. The insulator's edges are medians over 6 cells of the glass alone, which PET-MAD quenched and r²SCAN relaxed. They are from PBE0 with 1/ε∞ of exact exchange, in one snapshot of PET-MAD's zero-point and 300 K vibrations. The channel's edges are HSE06's at r²SCAN's lattice, with the valence edge raised as spin–orbit coupling raises r²SCAN's. The code is our DFT code, but for the channel's lattice and spin–orbit shift and the glass's ε∞, which are VASP's. VASP is version 6.6.1, in our patched build r9 for the channel, and our patched build r10 for the permittivity. Stacks and cells of the glass are tested by their structures, with limits of our own, and those that fail are left out of the means. A stack fails if no chain of bonds leads through its insulator, if it holds a molecule of N₂, or if it partly crystallised. A cell of the glass fails for either of the last two reasons, and also counts as partly crystallised if neighbouring cations' bond-order vectors q₆ overlap by over 0.5 on average. One with a bond between two anions is also run in r²SCAN on 2×2×2 k-points, and fails unless it has a gap of at least 0.5 eV there. Any that fail several tests are counted under only one. The method's own check against measurements was made without these tests. In 2 of the 6 cells of the glass that count, the conduction edge passes over a different number of empty levels in the snapshot than at rest, so its shift with the vibrations is partly a change of level. PET-MAD gives forces in two ways, as the gradient of its energy and by a quicker direct prediction, which needn't agree with it. The glass alone was quenched with the gradient. The stacks, and the glasses in the method's own check against measurements, were quenched with the direct forces. On average, the middles of the stacks' films are 88% as dense as the glass. The optical permittivity is from r²SCAN in VASP.", "check_against_measurements": {"summary": "This method failed its check, against internal photoemission from one group on 12 channels and photoemission from seven groups on silicon. Between channels, a change in the insulator's conduction edge over the channel's valence edge was 0.68 eV off (root mean square), where 0.5 was allowed and predicting no change gives 0.70. A change of insulator was 0.69 eV off for electrons, against 0.64, and 0.87 for holes, against 0.92. Without silica, both were about twice as far off as predicting no change. Against internal photoemission, the conduction edges of insulators other than silica lay 0.5 eV too low on silicon, on average, and 0.5 eV too high on germanium. Barriers for holes were 0.7 eV too high on average, and Al₂O₃'s and HfO₂'s on silicon 0.9 to 2.3 eV too high. Nine of the alloy channels weren't compared, SiGe among them. The channel's gap, which the barrier for electrons subtracts, is unchecked, as are the density, the permittivity and the bonds.", "properties": {}}, "caveats": ["The potential feels no long-range field, and it sets where the ions near the interface end up, and so the interface's dipole. Melting eight pairs again in r²SCAN moved their mean barriers by up to 0.7 eV, and the standard errors leave that out.", "A stack has a gap if r²SCAN gives it over 0.3 eV at its one k-point. The others are averaged in, and the mean is unsound if they are the majority.", "By our own rule, a cell is partly crystallised if its cations' strongest Bragg peak is over half a perfect crystal's. Glassy ones have 0.15 to 0.4 of it, and some lie between.", "The hybrid's gaps of these glasses can miss those of real films by about 2 eV either way. Silica's is 9.9 eV against a measured 8.9 (Afanas'ev and Stesmans, 2000)."], "percent_of_stacks_with_a_gap": 100.0, "channel_gap_ev": 0.405, "values": {"electron_barrier_ev": 1.904, "hole_barrier_ev": 3.944, "insulator_gap_ev": 6.253, "density_g_cm3": 3.362, "optical_permittivity": 3.11}, "standard_errors_of_sampling": {"electron_barrier_ev": 0.109, "hole_barrier_ev": 0.141, "insulator_gap_ev": 0.155, "density_g_cm3": 0.048, "optical_permittivity": 0.049}, "standard_deviation_between_stacks_ev": 0.291, "with_the_glass_edges_from": {"r2scan": {"electron_barrier_ev": 1.156, "hole_barrier_ev": 2.467}, "hse06": {"electron_barrier_ev": 1.43, "hole_barrier_ev": 3.274}, "dielectric_dependent_pbe0_at_rest": {"electron_barrier_ev": 2.044, "hole_barrier_ev": 4.113}}, "tests_of_the_structures": {"stacks": {"calculated": 10, "passed": 10}, "cells_of_the_glass": {"calculated": 6, "passed": 6}}, "definitions": "The barrier for holes is the channel's valence edge less the insulator's, and that for electrons is the insulator's conduction edge less the channel's. By our own rule, the glass's valence edge passes over one filled level for every 20 anions, which in oxides usually puts it 0.2 to 0.7 eV under the highest, and with nitrogen can put it further. Its conduction edge passes over up to as many empty levels that are spread over fewer than ten atoms.", "run_times": ["r²SCAN and HSE06 on the channel's crystal in our DFT code (8 atoms): 91 s on 16 vCPUs (AMD EPYC).", "melt and quench of the insulator on the channel with PET-MAD, 10 runs (257 atoms): 615 to 1,809 s each on 16 vCPUs (AMD EPYC, Intel Xeon).", "r²SCAN relaxation of the stack in our DFT code, 10 runs (257 atoms): 225 to 417 s each on 16 vCPUs (AMD EPYC, Intel Xeon).", "melt, quench and vibrations of the glass with PET-MAD, on its energy's gradient, 6 runs (112 atoms): 5,863 to 6,122 s each on 4 vCPUs (AMD EPYC).", "r²SCAN relaxation of the glass in our DFT code, 6 runs (112 atoms): 132 to 457 s each on 16 vCPUs (AMD EPYC).", "levels of the glass in our DFT code, once with HSE06 and twice with dielectric-dependent PBE0, 6 runs (112 atoms): 163 to 801 s each on 16 vCPUs (AMD EPYC, Intel Xeon)."]}